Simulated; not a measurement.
{"formula": "ZrTiBi", "space_group": "P4/nmm", "property": "altermagnetism and spin splitting", "method": {"name": "r²SCAN", "program": "dft", "known_error": "Its classing of a given order agreed with a second analysis for all 137 antiferromagnets in our tests, so it is as sure as the calculated order and structure."}, "notes": ["In the calculated order, spins are opposed in all of the Ti–Ti pairs at 2.83 Å and in none at 4.01 Å. The real crystal's pattern can be another.", "The values leave out spin–orbit coupling."], "caution": "The crystal's structure or ground state is in some doubt; see the notes after the results.", "values": {"is_altermagnet": false, "largest_spin_moment_within_a_sphere_μB": 0.34}, "structure": {"origin_choice": 2, "cell": {"a": 4.006, "c": 8.135}, "sites": [["Zr", "2c", 0.25, 0.25, 0.3721], ["Ti", "2a", 0.75, 0.25, 0], ["Bi", "2c", 0.25, 0.25, 0.7448]], "relaxed_in": "r²SCAN", "starting_structure": "a calculated one from the Alexandria database"}, "ground_state": {"method": "r²SCAN", "program": "dft", "energy_above_hull_meV_per_atom": 10, "magnetic_order": "antiferromagnetic"}, "notes_on_the_results": {"notes": ["It isn't an altermagnet, since an inversion takes one spin's atoms to the other's, which makes the two spins' bands the same at every k-point. None of the orders that were searched is one.", "The remaining notes are on the crystal's structure and ground state.", "Only some starts reach its moments, and DFT often gives such a metal moments that the real one lacks, so this one's may not be real."]}}